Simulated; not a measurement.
{"formula": "Li4Pu3TiS8", "space_group": "C2/m", "property": "magnetic ground state among collinear orders", "method": {"name": "r²SCAN", "program": "dft", "known_error": "On compounds of Ce, Yb and the actinides in our tests, it told rightly whether a magnet has a net moment or is an antiferromagnet in 29 of 41, and gave moments to 30 of 43 that have no magnetic order."}, "notes": ["The moments are spins alone, and a site's is that within a sphere whose radius is about 0.4 of its atom's shortest bond.", "A label such as Pu1 counts that element's sites, in the structure's order.", "A partly filled 5f shell has several states in r²SCAN, and a calculation can end in one that is up to 0.1 eV per atom above the lowest, with another gap and another ranking of the magnetic orders. An order of the 5f electrons can distort a crystal far more here than it really does: in our tests it strained a cubic one by 3.5%.", "The moments on plutonium are the spins alone, without the orbital moment, which opposes the spin and is usually as large or larger. The real moments on plutonium, and their order, may be quite different, or they may vanish. With five 5f electrons plutonium's real moment is about 1 μB at most, and with six it is zero, so a larger spin here doesn't mean a larger real moment.", "r²SCAN puts the filled 5f levels of plutonium too high and the empty ones too low, so the real gap may be much wider than r²SCAN's."], "caution": "Some of these results are doubtful; see the notes after them.", "values": {"magnetic_order": "ferromagnetic", "kind_of_order_is_decided_in_this_method": false, "net_moment_μB_per_formula_unit": 16.0, "magnetisation_T": 0.58, "site_moments_μB": {"Pu1": 4.68, "Pu2": 4.7, "Ti": 0.88, "S1": -0.08, "S3": -0.05, "S2": -0.05}, "list_of_orders": [{"order": "parallel spins", "energy_meV_per_magnetic_atom": 0}, {"order": "spins opposed in none of the Pu1–Pu2 pairs at 3.89 Å, none of the Pu2–Ti pairs at 3.89 Å and all of the Pu1–Ti pairs at 6.54 Å", "energy_meV_per_magnetic_atom": 0.9}, {"order": "Pu opposed to Ti (spins opposed in none of the Pu1–Pu2 pairs at 3.89 Å, all of the Pu2–Ti pairs at 3.89 Å and all of the Pu1–Ti pairs at 6.54 Å)", "energy_meV_per_magnetic_atom": 14.1}, {"order": "spins opposed in all of the Pu1–Pu2 pairs at 3.89 Å, none of the Pu2–Ti pairs at 3.89 Å and none of the Pu1–Ti pairs at 6.54 Å", "energy_meV_per_magnetic_atom": 23}]}, "structure": {"cell": {"a": 13.077, "b": 7.817, "c": 7.613, "beta": 123.75}, "sites": [["Li", "2a", 0, 0, 0], ["Li", "2b", 0, 0.5, 0], ["Li", "4f", 0.25, 0.25, 0.5], ["Pu", "2c", 0, 0, 0.5], ["Pu", "4e", 0.25, 0.25, 0], ["Ti", "2d", 0, 0.5, 0.5], ["S", "4i", 0.2535, 0, 0.748], ["S", "4i", 0.2602, 0, 0.2673], ["S", "8j", 0.0041, 0.2673, 0.2659]], "relaxed_in": "r²SCAN", "starting_structure": "a calculated one from the Alexandria database"}, "ground_state": {"method": "r²SCAN", "program": "dft", "energy_above_hull_meV_per_atom": null}, "notes_on_the_results": {"notes": ["By their coarse meshes of k-points, the list's energies can be several meV off.", "The crystal's structure is within 0.1 Å of space group R-3m.", "The crystal's relaxation began in space group R-3m with 16 atoms in the primitive cell, and didn't keep that symmetry.", "The magnetic order is undecided, since the lowest states are too close to rank with confidence. One of them has opposed spins and no net moment, and the values are for another.", "This is the lowest state found from 19 collinear starts. The list's distances and energies, per Pu or Ti atom, are from rougher runs with fewer k-points, on the structure relaxed from parallel spins. With the full k-points, and relaxed only where that promised a gain, the best other state lies 1.0 meV per Pu or Ti atom higher. The gap depends on the order: in r²SCAN and on the same k-points, another state, with opposed spins and no net moment, has a gap that is 0.14 eV wider. The list leaves out further states, from +14.3 up.", "The d and f electrons can settle in several states here, and a plain start needn't reach the lowest. So after a first relaxation and search of the magnetic orders, the DFT code searched for it, on coarse settings and with no symmetry imposed. The r²SCAN structure and order were then found again, starting from that search's orbitals. A lower state may still exist, as in a larger cell. The starts and orders that this record tells of are the second search's. Each search of the orbitals was also tried with a negligible U, of 10⁻⁶ eV, which can change where it ends. The crystal isn't compared with competing phases, since their orbitals weren't searched in that way. The ground state wasn't run with spin–orbit coupling, since such a run can't be started from chosen orbitals here."]}}